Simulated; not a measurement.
{"formula": "MgZnSe2", "space_group": "Cm", "property": "point defect", "of": {"defect": "interstitial Se"}, "method": {"name": "HSE06 supercell at one k-point, with the atoms held where r²SCAN+rVV10 left them after a search in PBEsol, and corrected for its size", "program": "VASP 6.6.1, with our DFT code for the band gap and the permittivities, and pydefect 0.10.1 for the correction", "known_error": "This sort of defect wasn't checked systematically, but donors' levels deeper than 0.1 eV were 0.3 eV from measured ones on average, and anion vacancies' 0.5 eV."}, "notes": ["Charges from +4 to −2 were calculated, in a supercell of 48 atoms whose images lie 10.8 Å apart. There, at one mean-value k-point, away from Γ, VASP relaxed 23 defect structures with PBEsol, and then, with r²SCAN+rVV10, the best at each charge that the defect held. A relaxation stops, often at its first step in the second functional, once it is predicted to gain under 4 meV more in the first or 8 meV in the second, and that gain is counted. One that runs out of steps may have up to 50 meV left. The size correction (after Kumagai and Oba) uses a static permittivity of 7.8 to 8.1 by axis.", "VASP then ran HSE06 on six of the defect's structures and on the perfect cell, with the atoms held. Those are the states that were stable in r²SCAN or might become so, and the hybrid hasn't tested any other charge. The valence-band top is the perfect cell's highest level, moved by r²SCAN's step from its k-point to the true top, and the gap of 3.0 eV is HSE06's by our DFT code.", "The remaining notes are on the crystal's structure and ground state.", "The gap in r²SCAN+rVV10 is typically 20 to 30% too narrow, by our tests."], "caution": "Some of these results are doubtful; see the notes after them.", "structure": {"cell": {"a": 13.558, "b": 4.078, "c": 7.106, "beta": 99.82}, "sites": [["Mg", "2a", 0, 0, 0], ["Mg", "2a", 0.2461, 0, 0.7402], ["Zn", "2a", 0.4944, 0, 0.492], ["Zn", "2a", 0.7483, 0, 0.2495], ["Se", "2a", 0.1913, 0, 0.0683], ["Se", "2a", 0.4371, 0, 0.8005], ["Se", "2a", 0.6781, 0, 0.5452], ["Se", "2a", 0.932, 0, 0.3161]], "relaxed_in": "r²SCAN+rVV10", "starting_structure": "a calculated one from the Alexandria database"}, "values": {"host_band_gap_eV": 3.0, "stable_charges": [2, 0, -2], "further_charges_may_be_stable": true, "transition_levels": [{"charges": "+2/0", "above_valence_band_eV": 0.25, "below_conduction_band_eV": 2.74}, {"charges": "0/-2", "above_valence_band_eV": 2.87, "below_conduction_band_eV": 0.12}]}, "ground_state": {"method": "r²SCAN+rVV10", "program": "our DFT code", "energy_above_hull_meV_per_atom": 26, "magnetic_order": "none"}, "notes_on_the_results": {"notes": ["As the Fermi level rises through the gap, the defect's charge goes from +2 to 0, then −2. (+2/0) lies 0.25 eV above the valence-band top and 2.74 eV below the conduction-band bottom. It takes more than one electron at once, but there the charge +1 lies 0.06 eV higher, so near that a negative U isn't shown. (0/−2) lies 2.87 eV above the valence-band top and 0.12 eV below the conduction-band bottom. It takes more than one electron at once (negative U), and there the charge −1 lies 0.19 eV higher.", "Counting from the valence-band top, the study from r²SCAN+rVV10's energies, in the same gap, has (+2/+1) at 0.20 eV; (+1/0) at 0.31 eV; (0/−2) at 2.79 eV.", "At a charge of −2, it has 1 Zn at 2.39 Å and 4 Mg at 2.63 Å, and 2 Se atoms have moved 0.7 to 0.8 Å away from it. At a charge of 0, it has 1 Zn at 2.37 Å, 1 Se at 2.38 Å and 2 Mg at 2.72 Å, and one Se atom has moved 1.2 Å away from it. At a charge of +2, it has 3 Se at 2.49 to 2.76 Å and 1 Mg at 2.74 Å, and one Mg atom has moved 2.1 Å away from it.", "That near the valence-band top, and at so high a charge, (+2/0) may not lie in the gap at all, given the error of the correction for the cell's size. That near the conduction-band bottom, and at so high a charge, (0/−2) may not lie in the gap at all, given the error of the correction for the cell's size.", "Only its likeliest places were calculated, so a lower one may have been missed. At a charge of +2 it has pushed one Mg so far that it may have taken that atom's site, and left that atom as the interstitial. The two may then cost less apart. Only the nearest neighbours are listed, so longer bonds may be left out.", "HSE06 often makes so wide a gap too narrow, by a few tenths of an eV or, in the widest, by over 2 eV, so levels may lie further from one edge or both than is given, and one just inside the true gap may be missed.", "Another form of this crystal is 2 meV per atom lower, so this one may be unstable to a distortion that this supercell can't hold."]}, "run_times": {"this_property": ["Our DFT code, r²SCAN single point, 2 runs (8 atoms): 10 s (60 k-points) and 20 s (225 k-points) on 4 vCPUs (AMD EPYC).", "Our DFT code, r²SCAN single point with band energies, 3 runs (8 atoms): from 9 s (60 k-points, bands at 5 k-points) to 26 s (96 k-points, bands at 4 k-points) on 4 vCPUs, summing to 60 s.", "Our DFT code, HSE06 single point (8 atoms, 64 k-points): 33 s on 16 vCPUs (AMD EPYC).", "Our DFT code, r²SCAN DFPT Γ-point phonons, permittivity and Born charges with their ground state (8 atoms, 80 k-points, further k-points of its own for the field's response): 43 s on 16 vCPUs (AMD EPYC).", "pydefect, finite-size charge corrections, 29 runs: 2 to 4 s each on 4 vCPUs, summing to 67 s.", "Its runs, timed or not, include those on the perfect crystal, and the semilocal search for the defect's structures."]}}